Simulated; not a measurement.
{"formula": "Y2AuGa", "space_group": "P4/mmm", "property": "optical response and colour of a metal", "method": {"name": "r²SCAN", "program": "dft", "known_error": "In our tests on 21 metals, its reflectance near 633 nm missed the measured one by 4 percentage points in the median, but by 19 to 28 in copper, TiN and AuAl₂, and in an earlier test by 38 in VN."}, "notes": ["The spectrum is that of independent particles, without local fields or spin–orbit coupling. The free electrons' damping isn't calculated, but taken as 0.1 eV. The transitions between bands are smeared by 0.1 eV, and their lifetimes, which would smooth peaks and dips, are left out.", "A reflectance is a flat surface's at normal incidence, and the colour is that of its mirror reflection in daylight. They and ε are means over polarisations. The film is free-standing and has that mean ε, and the sunlight is AM1.5G. The sphere is far smaller than the wavelength, and a value for a range is a mean over photon energy.", "r²SCAN puts the filled d bands of Au too high, so any transitions from them begin too low, in a true metal by some tenths of an eV.", "The lowest plasmon is taken as the first energy at which ε₁ rises through zero with an ε₂ under 2, or under 5 if that zero is sharp. The strongest peak of energy loss can lie far higher. Over 8 eV ε₁ often grazes zero, so the plasmon can be many eV wide, and another zero could have counted. Its energy hasn't been tested against measurement."], "values": {"unscreened_plasma_energy_of_free_electrons_eV": 4.42, "polarisation_of_plasmon_and_onset": "none, as they are those of the mean ε", "lowest_plasmon_eV": 12.61, "interband_onset_eV": null, "reflectance_percent": {"450 nm": 49, "550 nm": 57, "633 nm": 61, "650 nm": 60}, "permittivity_at_633_nm": {"ε1": -5.8, "ε2": 21}, "interband_ε2": {"0.5 eV": 25, "0.75 eV": 27, "1 eV": 22, "1.25 eV": 28, "1.5 eV": 32, "2 eV": 20, "3 eV": 11, "5 eV": 5.6}, "plasmonic_quality_−ε1/ε2_at_633_nm": 0.27, "colour_CIELAB": {"L*": 80, "a*": 0, "b*": 8, "C*": 8}, "sunlight_absorbed_by_an_opaque_piece_percent": 42, "daylight_through_a_10_nm_film_percent": 26, "width_of_hyperbolic_range_eV": 0.0, "absorption_of_a_small_sphere_in_water_um2_per_um3": {"400 to 700 nm": 19, "700 to 1350 nm": 5.0}, "mean_interband_ε2_from_800_to_2500_nm": 27}, "structure": {"cell": {"a": 3.545, "c": 7.324}, "sites": [["Y", "2g", 0, 0, 0.2485], ["Au", "1c", 0.5, 0.5, 0], ["Ga", "1d", 0.5, 0.5, 0.5]], "relaxed_in": "r²SCAN", "starting_structure": "a calculated one from the Alexandria database"}, "ground_state": {"method": "r²SCAN", "program": "dft", "energy_above_hull_meV_per_atom": 76, "magnetic_order": "none"}, "notes_on_the_results": {"notes": ["The free electrons' plasma energy is 4.42 eV (4.4 across c and 4.5 along c). The mean ε₁ first rises through zero at 0.97 eV, but with an ε₂ of 24 that is too damped to count as a plasmon. The lowest zero that is sharp, or has little loss, is the plasmon at 12.61 eV.", "Up to 8 eV, the mean ε₂ of the transitions between bands has local peaks of 33 at 1.4 eV and 7.0 at 6.0 eV. It is already over 1 at 0.3 eV, the lowest energy that is looked at, so no onset is given. A clear window, in which it stays under 1 just above the plasmon, is looked for only where the plasmon lies under 5 eV.", "At 633 nm, depending on the polarisation, it reflects 64% across c and 55% along c, a contrast of 8 points by the unrounded values.", "The absorption of a small sphere of it in water has no strong, clear peak between 0.5 and 5 eV, but rises to 67 μm² per μm³ by 5 eV. The sphere's plasmon needs ε₁ near −3.5 and a small ε₂.", "From 1.48 eV to 1.95 eV, ε₁ is negative for one polarisation and positive for another, and that is the widest of several such stretches. But to count as hyperbolic it has to be larger in size than ε₂ in both, and no such range is 0.05 eV wide. Within that stretch it comes nearest at 1.76 eV, where ε is −7.0 + 26i across c and 2.4 + 21i along c."]}, "run_times": {"this_property": ["r²SCAN single point with independent-particle optics (4 atoms, 648 k-points, 324-point k-mesh for the optics, 66 bands, k·p interpolation between the k-points): 21 s on 4 vCPUs (Intel Xeon)."]}}